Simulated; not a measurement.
{"material": "amorphous Ge₁₇Si₁₄Sb₅Te₆₄", "family": "selector and phase-change alloys", "design": {"base": "Te", "second": "Sb", "second_percent": 5, "third": "Ge", "third_percent": 17, "fourth": "Si", "fourth_percent": 14}, "nominal_atomic_percent": {"Ge": 17.0, "Sb": 5.0, "Si": 14.0, "Te": 64.0}, "method": "One cell of this glass, which learned potentials quenched from the melt and DFT then relaxed. One cell's values scatter about the glass's. The melts were cooled under a load, which was chosen to bring six trial glasses near their measured densities. So fast a quench leaves more disorder than a real glass has, and the composition may really crystallise or unmix. VASP then calculated the cells in r²SCAN+rVV10 at one k-point, without spin. A cell counts as relaxed if no force is over 0.15 eV/Å. A learned potential proposes how the ions follow a strain or a field, and directions in which it slides are pinned. That can leave one cell's modulus a fifth too high. The moduli are Voigt's averages, an upper bound. Neighbours are counted within 0.4 Å of the sum of their covalent radii but not across four-membered rings, and their means are over the atoms. The mean bond length averages each kind of bond's median. The formation energy is from the elements' crystals and molecules, whose runs had their own cutoff and k-meshes, with no correction. The electrons' responses are plain r²SCAN's. The spectrum is of independent electrons on a finer mesh, with the empty bands raised by HSE06's shift. Tauc's line is fitted where α is 100,000 to 400,000 per cm. The index is at 1550 nm, from that spectrum alone. The index leaves out the defects' absorption, below the Tauc gap or under 0.25 eV in r²SCAN. A nearly gapless cell's index can be a fifth from the others'.", "check_against_measurements": {"summary": "Against measurements on chalcogenide films and glasses, this method's mean error, and its root-mean-square error in a change, were: density 3% low and 4% (32 cases, and 1 with no value); Young's modulus 14% low and 20% (32 cases); index 7% high and 11% (18 cases); dielectric constant κ 4% high and 24% (8 cases, and 2 with no value); Tauc gap 22% low and 29% (27 cases). Over amorphous materials of all sorts, they were 1% high and 2% for 50 bond lengths, and 1% high and 13% for 53 coordination numbers. Between like materials the Tauc gap did no better than predicting no change. There were too few cases to judge dielectric constant κ. No formation energy or thermal conductivity was compared.", "properties": {"density": {"bar": "met", "least_change_taken_as_resolved": "10%"}, "Young's modulus": {"bar": "missed, with an error in a change of 20%, against a bar of 13% and 44% for predicting no change", "least_change_taken_as_resolved": "22%"}, "refractive index": {"bar": "missed, with an error in a change of 11%, against a bar of 3.5% and 22% for predicting no change", "least_change_taken_as_resolved": "13%"}, "mean bond length": {"bar": "missed, with an error in a change of 2.7% among films, against a bar of 2% and 22% for predicting no change", "least_change_taken_as_resolved": "4%"}, "mean coordination number": {"bar": "missed, with an error in a change of 13% (15% among films), against a bar of 10% and 69% for predicting no change", "least_change_taken_as_resolved": "17%"}}, "failed": {"Tauc gap, between like materials": "an error in a change of 29%, against a bar of 9% and 24% for predicting no change"}}, "atoms_in_the_cell": {"Ge": 17, "Sb": 4, "Si": 14, "Te": 63}, "density_g_per_cm3": 5.023, "youngs_modulus_gpa": 20.624, "mean_coordination": 2.735, "mean_bond_length_angstrom": 2.639, "formation_energy_ev_per_atom": 0.032, "static_dielectric_constant": 20.741, "refractive_index": 3.777, "tauc_gap_ev": 0.795, "bulk_modulus_gpa": 18.026, "shear_modulus_gpa": 7.876, "electronic_dielectric_constant": 12.256, "hse06_gap_between_levels_at_gamma_ev": 0.995, "failures": [], "structure_from_the_learned_potential": {"cubic_cell_side_angstrom": 14.947, "positions_angstrom": {"Ge": [[4.959, 4.326, 6.355], [13.228, 0.62, 12.958], [8.985, 2.284, 8.1], [6.604, 5.491, 7.922], [7.371, 6.839, 12.581], [11.957, 4.753, 13.952], [5.753, 1.241, 8.727], [4.609, 14.649, 10.343], [14.569, 3.189, 7.217], [3.939, 4.289, 13.902], [4.991, 8.914, 8.955], [11.588, 13.444, 3.048], [6.532, 11.621, 10.98], [5.952, 5.144, 0.616], [5.751, 14.547, 12.6], [5.704, 3.875, 4.052], [8.144, 2.339, 1.798]], "Sb": [[14.304, 5.606, 0.102], [8.86, 4.019, 5.92], [10.0, 5.455, 0.716], [13.062, 11.745, 12.819]], "Si": [[8.789, 12.025, 5.289], [5.893, 11.278, 2.989], [2.995, 10.647, 1.824], [3.233, 7.494, 14.712], [2.566, 3.884, 0.969], [9.451, 10.51, 3.599], [8.679, 8.674, 6.804], [11.459, 8.059, 12.814], [1.935, 1.245, 12.205], [0.706, 9.438, 7.713], [14.652, 14.493, 5.501], [13.103, 4.877, 4.331], [2.493, 5.951, 8.376], [1.199, 11.835, 4.984]], "Te": [[7.098, 3.3, 9.69], [8.95, 12.883, 10.953], [12.333, 4.264, 8.196], [9.628, 7.001, 8.467], [2.033, 14.585, 10.281], [2.293, 6.169, 12.865], [7.942, 10.807, 1.621], [2.413, 0.152, 14.476], [10.893, 2.63, 1.831], [2.686, 10.334, 6.404], [7.986, 4.277, 13.971], [14.028, 0.662, 7.635], [6.21, 8.274, 6.557], [7.036, 5.845, 3.121], [14.723, 2.525, 12.075], [11.178, 2.194, 13.678], [10.598, 13.991, 0.69], [14.471, 11.34, 8.943], [8.003, 14.655, 1.27], [4.708, 6.232, 9.708], [6.322, 12.51, 5.141], [12.507, 13.949, 11.037], [11.099, 2.164, 9.604], [7.21, 9.185, 10.518], [7.484, 1.932, 4.481], [3.731, 2.891, 11.629], [2.997, 6.025, 5.94], [5.085, 12.447, 9.004], [0.188, 3.045, 1.187], [10.176, 14.129, 5.131], [4.097, 1.894, 6.839], [0.666, 10.961, 2.68], [14.308, 13.947, 14.637], [9.542, 8.145, 4.472], [1.438, 3.782, 9.088], [11.108, 9.938, 11.077], [7.859, 14.857, 7.868], [12.029, 8.386, 8.837], [9.294, 8.057, 14.168], [11.835, 10.832, 2.922], [0.389, 10.669, 11.549], [5.513, 12.076, 13.304], [13.212, 8.622, 14.44], [0.196, 3.444, 4.584], [11.308, 3.033, 4.735], [5.123, 1.071, 14.658], [11.753, 5.878, 11.618], [2.374, 9.82, 14.465], [8.218, 0.327, 12.105], [4.316, 12.787, 1.719], [5.822, 7.741, 14.706], [2.669, 6.269, 1.929], [9.478, 11.433, 13.235], [3.846, 2.494, 2.711], [1.159, 7.787, 9.522], [12.854, 6.486, 2.413], [13.61, 0.152, 3.274], [4.497, 9.163, 3.184], [12.784, 6.557, 6.205], [14.884, 8.333, 5.561], [13.808, 12.13, 5.894], [2.172, 14.152, 5.036], [9.473, 10.985, 7.472]]}}, "structure_relaxed_by_dft": {"cubic_cell_side_angstrom": 14.973, "positions_angstrom": {"Ge": [[4.944, 4.366, 6.401], [13.211, 0.598, 12.985], [8.92, 2.177, 8.059], [6.668, 5.46, 7.937], [7.331, 6.654, 12.54], [11.923, 4.743, 13.978], [5.642, 1.232, 8.84], [4.507, 14.631, 10.444], [14.58, 3.289, 7.211], [4.026, 4.337, 13.785], [4.981, 8.869, 9.006], [11.673, 13.53, 3.121], [6.516, 11.618, 10.98], [5.914, 5.18, 0.71], [5.703, 14.559, 12.653], [5.686, 3.925, 4.075], [8.082, 2.32, 1.788]], "Sb": [[14.273, 5.613, 0.101], [8.967, 3.972, 5.951], [9.954, 5.501, 0.722], [13.118, 11.723, 12.834]], "Si": [[8.884, 12.044, 5.321], [5.994, 11.254, 2.979], [3.06, 10.654, 1.76], [3.173, 7.506, 14.599], [2.644, 3.979, 0.884], [9.556, 10.541, 3.619], [8.675, 8.707, 6.851], [11.41, 8.065, 12.802], [1.866, 1.211, 12.252], [0.714, 9.468, 7.731], [14.8, 14.577, 5.491], [13.117, 4.884, 4.357], [2.498, 6.015, 8.435], [1.314, 11.848, 4.961]], "Te": [[7.098, 3.291, 9.698], [8.912, 12.944, 10.87], [12.258, 4.227, 8.187], [9.61, 7.033, 8.534], [1.923, 14.499, 10.404], [2.2, 6.135, 12.788], [8.041, 10.744, 1.621], [2.397, 0.17, 14.554], [10.864, 2.62, 1.793], [2.72, 10.288, 6.388], [7.918, 4.252, 14.038], [14.229, 0.722, 7.638], [6.213, 8.308, 6.587], [7.068, 5.874, 3.152], [14.694, 2.526, 12.1], [11.108, 2.19, 13.736], [10.575, 13.942, 0.766], [14.625, 11.458, 8.951], [8.045, 14.584, 1.458], [4.766, 6.169, 9.748], [6.421, 12.527, 5.11], [12.638, 13.959, 11.015], [11.113, 1.943, 9.394], [7.168, 9.152, 10.6], [7.47, 1.972, 4.539], [3.607, 2.86, 11.564], [3.004, 6.105, 5.994], [5.047, 12.477, 9.011], [0.259, 3.097, 1.171], [10.256, 14.161, 5.229], [4.032, 1.973, 6.958], [0.755, 10.972, 2.658], [14.347, 13.931, 14.631], [9.612, 8.198, 4.542], [1.334, 3.894, 9.159], [11.123, 9.975, 11.066], [7.694, 14.796, 7.923], [12.068, 8.292, 8.925], [9.208, 8.002, 14.078], [11.943, 10.906, 2.985], [0.491, 10.735, 11.565], [5.593, 12.07, 13.351], [13.052, 8.693, 14.521], [0.253, 3.535, 4.595], [11.368, 2.961, 4.73], [5.093, 1.146, 14.639], [11.833, 5.882, 11.61], [2.358, 9.873, 14.415], [8.172, 0.313, 12.127], [4.433, 12.787, 1.708], [5.752, 7.722, 14.598], [2.529, 6.386, 1.829], [9.639, 11.68, 13.227], [3.868, 2.557, 2.666], [1.327, 7.951, 9.621], [12.86, 6.489, 2.429], [13.729, 0.187, 3.262], [4.547, 9.163, 3.132], [12.72, 6.58, 6.238], [14.879, 8.315, 5.614], [13.956, 12.204, 5.909], [2.295, 14.168, 5.004], [9.481, 11.012, 7.539]]}}, "run_times": ["melt and quench on a learned NEP in LAMMPS, and an anneal on PET-MAD-S 1.6, 6 runs (98 to 102 atoms): 632 to 707 s each on 4 vCPUs (Intel Xeon).", "r²SCAN+rVV10 relaxation in VASP, 6 runs (98 to 102 atoms): 460 to 1,828 s each on 16 vCPUs (AMD EPYC, Intel Xeon).", "r²SCAN response to a field in VASP, with no result: 81 s on 16 vCPUs (Intel Xeon).", "r²SCAN+rVV10 elastic constants in VASP, 6 runs (98 to 102 atoms): 1,079 to 1,753 s each on 16 vCPUs (AMD EPYC, Intel Xeon).", "HSE06 levels in VASP, 4 runs (98 to 102 atoms): 201 to 424 s each on 16 vCPUs (AMD EPYC, Intel Xeon).", "r²SCAN optical spectrum in VASP, 4 runs (98 to 102 atoms): 471 to 781 s each on 16 vCPUs (AMD EPYC, Intel Xeon).", "r²SCAN response to a field in VASP, 3 runs (98 to 102 atoms): 2,930 to 3,019 s each on 16 vCPUs (AMD EPYC).", "r²SCAN+rVV10 force constants in VASP, 3 runs (98 to 102 atoms): 576 to 767 s each on 16 vCPUs (AMD EPYC)."]}